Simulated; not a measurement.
{"formula": "MgNbPtCu", "space_group": "F-43m", "property": "Bader charges", "method": {"name": "r²SCAN, with Bader's analysis of the density", "program": "our DFT code", "known_error": "In our tests on over 100 crystals, our DFT code's and VASP's mean charges of an element differed by 0.01 e in the median, and by about 0.3 e at most, in perchlorates, where our DFT code's match a calculation with all the electrons."}, "notes": ["A Bader charge is not an oxidation state: in a salt it's usually smaller, and in an alloy it also counts how the atoms share the space.", "Our own script averages the atoms' charges, and gives any maximum of the density on a bond between two like atoms of a non-metal or metalloid to those atoms.", "Electrons between the atoms, as in an electride, count as an atom's unless the density has a maximum there.", "The values leave out spin–orbit coupling."], "values": {"mean_charges_e": {"Mg": 1.6, "Nb": 1.21, "Pt": -2.17, "Cu": -0.64}, "mean_basin_volumes_Å3": {"Mg": 5.2, "Nb": 14.6, "Pt": 26.4, "Cu": 16.1}}, "structure": {"cell": {"a": 6.293}, "sites": [["Mg", "4a", 0, 0, 0], ["Nb", "4b", 0.5, 0.5, 0.5], ["Pt", "4c", 0.25, 0.25, 0.25], ["Cu", "4d", 0.75, 0.75, 0.75]], "relaxed_in": "r²SCAN", "starting_structure": "a calculated one from the Open Quantum Materials Database"}, "ground_state": {"method": "r²SCAN", "program": "our DFT code", "energy_above_hull_meV_per_atom": 109, "magnetic_order": "none"}, "run_times": {"this_property": ["Our DFT code, r²SCAN single point with Bader charges (4 atoms, 15×15×15 k-mesh): 16 s on 4 vCPUs (Intel Xeon)."]}}